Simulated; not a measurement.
{"formula": "CaMoSiO5", "space_group": "C2/c", "property": "altermagnetism and spin splitting", "method": {"name": "r²SCAN+U (U = 2.7 eV on Mo)", "program": "dft", "known_error": "Its classing of a given order agreed with a second analysis for all 137 antiferromagnets in our tests, so it is as sure as the calculated order and structure."}, "notes": ["The remaining notes are on the crystal's structure and ground state.", "The gap in r²SCAN+U may be too narrow, but a U on Mo or W can also open a gap in a crystal that is really a metal.", "r²SCAN+U can choose the wrong magnetic order, or give one to a crystal that really has none."], "values": {"is_altermagnet": false, "largest_spin_moment_within_a_sphere_μB": 1.08, "best_other_order_less_best_altermagnet_meV_per_magnetic_atom": -61}, "structure": {"cell": {"a": 6.664, "b": 8.866, "c": 7.207, "beta": 114.07}, "sites": [["Ca", "4e", 0, 0.3335, 0.25], ["Mo", "4a", 0, 0, 0], ["Si", "4e", 0, 0.681, 0.25], ["O", "4e", 0, 0.0755, 0.25], ["O", "8f", 0.109, 0.2167, 0.6261], ["O", "8f", 0.1786, 0.4346, 0.9099]], "relaxed_in": "r²SCAN+U (U = 2.7 eV on Mo)", "starting_structure": "a calculated one from the Alexandria database"}, "ground_state": {"method": "r²SCAN+U", "program": "dft", "energy_above_hull_meV_per_atom": 18, "magnetic_order": "antiferromagnetic"}, "notes_on_the_results": {"notes": ["In the calculated order, spins are parallel out to 3.60 Å, and opposed in all of the Mo–Mo pairs at 5.55 Å and in all at 5.83 Å. The real crystal's pattern can be another.", "It isn't an altermagnet, since a translation takes one spin's atoms to the other's, which makes the two spins' bands the same at every k-point. Of the orders that were searched, the best altermagnet lies 61 meV per Mo higher. That compares the best order of each sort on the structure and k-points of the search's rougher runs, and so leaves out what each gains by relaxing."]}}